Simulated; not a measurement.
{"formula": "Ag2Se", "space_group": "Pnma", "property": "core-level shift in X-ray photoemission", "of": {"line": "Se 3d", "reference": "2H-NbSe₂, in space group 194"}, "method": {"name": "r²SCAN without spin–orbit coupling, with a core electron taken out of one atom in a supercell of 48 atoms, and the valence electrons relaxed (ΔSCF). Our own script subtracts the reference crystal's result", "program": "VASP 6.6.1, with our DFT code and pydefect 0.10.1 for a charged supercell's images", "known_error": "In our tests on 31 lines of mostly covalent crystals with a gap and no oxygen or halogen, it missed the measured shifts by 0.3 eV on average, usually too high, and by about 0.9 in diamond, AlN and ZnS, while in ionic oxides most shifts were about 1 eV too high."}, "notes": ["The hole leaves the supercell charged. The screening part includes a correction of +0.10 eV for its periodic images, with the electrons' permittivity of 16.1 to 27.0 that our DFT code gives in r²SCAN.", "Counted from the valence band's top, as the known error's measurements of such crystals are too, a shift tells as much of that top as of the atom's charge. Counted from the Fermi level, as most spectra are, the line would lie higher by up to that top's real distance from the conduction band. The top is r²SCAN's, whose error differs between kinds of state, so a small shift between two crystals with unlike tops may be the functional's.", "A positive shift is a higher binding energy than the reference's. The initial-state part is from the level's depth in the ground state, and the screening part is positive where the hole is screened less well than in the reference. Satellites, vibrations and surfaces are left out.", "The level's depth is from the crystal's own cell, and the screening part from two runs of the supercell with the same settings, with the hole and without. There the hole's atom is a species of its own, and the others may have softer PAW files.", "The reference was calculated at its measured structure.", "The remaining notes are on the crystal's structure and ground state.", "r²SCAN puts Cu's and Ag's filled d levels too high, so such a compound's gap is typically 0.6 to 1.1 eV too narrow, and can close."], "structure": {"cell": {"a": 7.163, "b": 4.887, "c": 6.993}, "sites": [["Ag", "4c", 0.0763, 0.25, 0.2012], ["Ag", "4c", 0.3899, 0.25, 0.9292], ["Se", "4c", 0.2823, 0.25, 0.5307]], "relaxed_in": "r²SCAN", "starting_structure": "a calculated one from the Open Quantum Materials Database"}, "values": {"binding_energy_from_the_valence_band_top_eV": 53.56, "binding_energy_shift_eV": 0.46, "initial_state_part_eV": 0.43, "screening_part_eV": 0.02, "counted_from": "the valence band's top", "reference_counted_from": "the Fermi level"}, "ground_state": {"method": "r²SCAN", "program": "our DFT code", "energy_above_hull_meV_per_atom": 9, "magnetic_order": "none"}, "notes_on_the_results": {"notes": ["The remaining notes are on the crystal's structure and ground state.", "The crystal lies 9 meV per atom above another structure of this formula, a measured one (COD 2230972) in space group P2_12_12_1."]}, "run_times": {"this_property": ["Our DFT code, r²SCAN DFPT permittivity and Born charges with their ground state (12 atoms, 128 k-points, 250-point k-mesh for the density and further k-points of its own for the field's response): 3.7 min on 16 vCPUs (AMD EPYC).", "pydefect, image-charge correction: 2 s on 4 vCPUs (Intel Xeon).", "Its runs, timed or not, include those on its reference."]}}